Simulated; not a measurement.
{"formula": "Nb4Pd3Se12", "space_group": "C2/m", "property": "orbital make-up of the electronic states", "method": {"name": "r²SCAN+rVV10, with Löwdin's projections of the states", "program": "our DFT code", "known_error": "In our tests on 61 crystals, our DFT code and VASP agreed within 0.05 eV on a centre and 1 point on a share nine times in ten, but another choice of orbitals often changes a share by 10 to 60% of itself, and typically moves a centre by 0.1 eV, or by 0.3 for an early metal's d and 0.7 for a metal's p."}, "notes": ["Our DFT code projects the states on free atoms' orbitals, made orthogonal by Löwdin's method, and our own script averages over energy, so counts and shares are approximate.", "A shell's centre is the mean energy of the middle 80% of its filled states, over all its element's atoms, and its marks are the means around their 10% and 90% points. Its count includes its share of the bonds, so a formally empty shell has one too.", "Energies are from the Fermi level, and states are counted down to −12 eV, or −17 for Nb 4d and Se 4p. A shell may have gaps between its marks, so its centre is a mean and needn't be a level. Weight in a distant band can pull a mark far out, and the centre too.", "Densities of states are of both spins, and are converged to about 5%, except beside narrow peaks and in dips. Those at the Fermi level are averaged over about 0.1 eV, so beside a steep edge they take in its tail.", "The rest of the states lies in shells that aren't named, such as most elements' outer s, or in no orbital, as between the atoms. Most metals' empty p shells aren't projected on, so their neighbours' counts and shares take in part of that weight.", "These states are calculated without spin–orbit coupling, which would split Se 4p."], "values": {"filled_shells": {"Pd 4d": {"electrons_per_atom": 8.9, "centre_eV": -3.97, "lower_mark_eV": -5.8, "upper_mark_eV": -1.9}, "Nb 4d": {"electrons_per_atom": 4.0, "centre_eV": null, "lower_mark_eV": null, "upper_mark_eV": -1.2}, "Se 4p": {"electrons_per_atom": 4.3, "centre_eV": -3.51, "lower_mark_eV": -5.8, "upper_mark_eV": -1.4}}, "states_at_the_fermi_level_per_eV_per_atom": 0.33, "mean_states_per_eV_per_atom_in_ranges_from_the_fermi_level": {"−1.5 to 0 eV": 0.31, "−0.3 to 0 eV": 0.3, "0 to 0.3 eV": 0.38, "0 to 1.5 eV": 0.61}, "shares_at_the_fermi_level_percent": {"Se 4p": 46, "Nb 4d": 33, "Pd 4d": 16, "the rest": 5}, "states_at_the_fermi_level_per_eV_per_atom_of_its_element": {"Pd 4d": 0.34, "Nb 4d": 0.51, "Se 4p": 0.24}}, "structure": {"cell": {"a": 13.26, "b": 3.513, "c": 19.72, "beta": 113.83}, "sites": [["Pd", "2a", 0, 0, 0], ["Pd", "4i", 0.2503, 0, 0.287], ["Nb", "4i", 0.2431, 0, 0.5885], ["Nb", "4i", 0.3617, 0, 0.8488], ["Se", "4i", 0.021, 0, 0.8829], ["Se", "4i", 0.1335, 0, 0.4404], ["Se", "4i", 0.1602, 0, 0.7607], ["Se", "4i", 0.1986, 0, 0.0767], ["Se", "4i", 0.4004, 0, 0.4165], ["Se", "4i", 0.395, 0, 0.7222]], "relaxed_in": "r²SCAN+rVV10", "starting_structure": "a calculated one from the Open Quantum Materials Database"}, "ground_state": {"method": "r²SCAN+rVV10", "program": "our DFT code", "energy_above_hull_meV_per_atom": 38, "magnetic_order": "none"}, "notes_on_the_results": {"notes": ["Part of Nb 4d lies far down, among the s bands, which pull its lower mark down to −8.9 eV, and can pull its centre too, which comes out at −3.52 eV, so neither is given as a value.", "Within 1.5 eV of the Fermi level the density of states, per eV and atom and averaged over about 0.1 eV, is highest (0.93) at +0.80 eV. Within 1.5 eV of the Fermi level it is lowest (0.075) at −0.60 eV."]}, "run_times": {"this_property": ["Our DFT code, r²SCAN+rVV10 single point with density of states (19 atoms, 11×11×11 k-mesh, 19×19×19 k-mesh for the density of states): 9.1 min on 16 vCPUs (AMD EPYC)."]}}